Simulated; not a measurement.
{"material": "Sb(0001) on Mo-ended Mo₃Si(001) (A15 structure)", "family": "metal films on silicides and a germanide", "design": {"metal": "Sb(0001)", "substrate": "Mo3Si(001):Mo"}, "interface": "Sb(0001) on Mo-ended Mo₃Si(001) (A15 structure)", "metal_structure": "α-arsenic", "model": "A clean film on a clean face, at 0 K. It is strained to a common cell with at least six of its atoms to a layer, and never to a smaller one or a multiple of that, even where the two lattices match, so it usually meets the face at many different sites. The work of adhesion is the work to part them, or twice the metal's surface energy if that is less. The contact angle follows from it by the Young–Dupré equation.", "method": "r²SCAN+rVV10 with PAW at 450 eV, in the DFT code. The learned potential PET-MAD searched for the face's reconstruction and the film's placing, and DFT relaxed the lowest that it found, with the ceramic's lower half held and the film's outer layers rigid. There is no dipole correction. Each material's crystal and surface energy, and an insulator's band edges, were calculated once beforehand, and aren't among this design's timed runs.", "check_against_measurements": {"summary": "No measurement of wetting was found for these crystals, so the values are unchecked. On insulating oxides and halides, the same method's changes were 0.73 J/m² off, against 0.84 for predicting none.", "properties": {}}, "warnings": ["This face's ending names its highest atoms, or an ionic crystal's highest cation, which needn't make up its whole outer plane.", "To fit the cell, the film is strained by over 7% in one direction, far more than a thick film would hold. The work to part is that strained film's, while the metal's surface energy, which sets the contact angle and caps the work of adhesion, is the unstrained one."], "caution": "Some of these results are doubtful; see the notes after them.", "work_of_adhesion_J_per_m2": 0.6, "work_to_part_J_per_m2": 2.2, "work_to_part_before_sides_relax_J_per_m2": 3.02, "work_to_part_by_PET_MAD_J_per_m2": 1.81, "contact_angle_degrees": 0, "metal_surface_energy_J_per_m2": 0.3, "ceramic_surface_energy_mean_of_both_faces_J_per_m2": 3.13, "first_layer_above_highest_ceramic_atom_angstrom": 1.26, "first_layer_to_nearest_ceramic_atom": {"Sb–Mo": {"least_angstrom": 2.71, "mean_angstrom": 2.75}, "Sb–Si": {"least_angstrom": 2.72, "mean_angstrom": 3.41}}, "in_the_top_angstrom_of_a_cell_of_the_bare_face": "1 Mo and 1 Si", "area_angstrom2": 95.0, "film_principal_strains": [0.0618, -0.0804], "angle_as_laid_between_film_shortest_in_plane_bond_and_face_shortest_repeat_degrees": 11.3, "k_mesh": [4, 2, 1], "crystals": ["Mo₃Si is indexed in Pm-3n, with a = 4.874 Å, as DFT relaxed it. It started from the Crystallography Open Database's entry 1539541, which PET-MAD relaxed first.", "Sb is indexed in R-3m, with a = 4.328 Å, c = 11.344 Å, as DFT relaxed it. It started from the Crystallography Open Database's entry 9009655, which PET-MAD relaxed first."], "structure_relaxed_by_PET_MAD": {"cell_angstrom": [[4.874, 4.874, 0.0], [-9.748, 9.748, 0.0], [0.0, 0.0, 30.281]], "elements": ["Mo", "Mo", "Mo", "Mo", "Mo", "Mo", "Mo", "Mo", "Si", "Si", "Si", "Si", "Mo", "Mo", "Mo", "Mo", "Mo", "Mo", "Mo", "Mo", "Mo", "Mo", "Mo", "Mo", "Si", "Si", "Si", "Si", "Mo", "Mo", "Mo", "Mo", "Mo", "Mo", "Mo", "Mo", "Mo", "Mo", "Mo", "Mo", "Si", "Si", "Si", "Si", "Mo", "Mo", "Mo", "Mo", "Mo", "Mo", "Mo", "Mo", "Mo", "Mo", "Mo", "Mo", "Si", "Si", "Si", "Si", "Mo", "Mo", "Mo", "Mo", "Sb", "Sb", "Sb", "Sb", "Sb", "Sb", "Sb", "Sb", "Sb", "Sb", "Sb", "Sb", "Sb", "Sb", "Sb", "Sb", "Sb", "Sb", "Sb", "Sb", "Sb", "Sb", "Sb", "Sb", "Sb", "Sb", "Sb", "Sb", "Sb", "Sb", "Sb", "Sb", "Sb", "Sb", "Sb", "Sb"], "positions_angstrom": [[-3.638, 4.873, 5.65], [-3.638, 9.747, 5.65], [-8.512, 9.747, 5.65], [1.236, 4.873, 5.65], [-1.237, 4.875, 5.65], [-1.237, 9.749, 5.65], [-6.111, 9.749, 5.65], [3.637, 4.875, 5.65], [-2.438, 7.311, 5.5], [-2.438, 12.185, 5.5], [2.436, 2.437, 5.5], [2.436, 7.311, 5.5], [-4.874, 7.311, 6.526], [-4.874, 12.185, 6.526], [-0.0, 2.437, 6.526], [-0.0, 7.311, 6.526], [-2.437, 8.522, 7.917], [-7.311, 8.522, 7.917], [2.437, 3.648, 7.917], [-2.437, 3.648, 7.917], [-2.438, 6.1, 7.917], [-2.438, 10.974, 7.917], [-7.312, 10.974, 7.917], [2.437, 6.1, 7.917], [-0.0, 9.748, 7.918], [-4.874, 9.748, 7.918], [4.874, 4.874, 7.918], [-0.0, 4.874, 7.918], [-4.874, 7.311, 9.074], [-4.874, 12.185, 9.074], [-0.0, 2.437, 9.074], [-0.0, 7.311, 9.074], [-3.66, 4.872, 10.341], [-3.663, 9.744, 10.341], [-8.532, 9.75, 10.328], [1.219, 4.875, 10.312], [-1.22, 4.868, 10.33], [-1.228, 9.747, 10.315], [-6.093, 9.753, 10.329], [3.662, 4.874, 10.317], [-2.435, 7.303, 10.346], [-7.306, 7.309, 10.339], [2.434, 2.442, 10.347], [-2.442, 2.442, 10.356], [-4.881, 7.309, 11.579], [-4.866, 12.186, 11.548], [0.003, 2.431, 11.582], [-0.014, 7.304, 11.613], [-2.473, 8.526, 12.723], [-7.314, 8.528, 12.705], [2.481, 3.675, 12.705], [-2.448, 3.678, 12.752], [-2.442, 6.064, 12.75], [-2.457, 10.93, 12.736], [-7.298, 10.942, 12.716], [2.463, 6.065, 12.702], [-4.949, 4.869, 12.713], [-4.901, 9.758, 12.798], [0.018, 0.008, 12.803], [0.022, 4.867, 12.732], [-4.903, 7.265, 14.066], [-4.827, 12.129, 13.989], [0.075, 2.453, 14.089], [0.089, 7.288, 14.145], [-7.158, 16.601, 15.375], [-2.268, 17.368, 15.37], [-8.626, 19.571, 15.181], [-4.98, 19.499, 15.591], [-12.283, 23.008, 15.407], [-7.897, 23.665, 15.36], [-2.674, 19.45, 17.409], [-4.167, 15.535, 16.433], [-5.71, 22.578, 16.783], [-6.96, 18.729, 17.487], [-9.158, 25.912, 16.65], [-10.04, 21.897, 16.882], [-4.565, 17.56, 19.489], [-5.377, 13.498, 19.489], [-7.814, 20.81, 19.489], [-8.627, 16.748, 19.489], [-11.064, 24.059, 19.489], [-11.876, 19.997, 19.489], [-6.19, 15.935, 21.0], [-2.128, 16.748, 21.0], [-9.439, 19.185, 21.0], [-5.377, 19.997, 21.0], [-12.688, 22.434, 21.0], [-8.627, 23.246, 21.0], [-2.94, 19.185, 23.271], [-3.753, 15.123, 23.271], [-6.19, 22.434, 23.271], [-7.002, 18.372, 23.271], [-9.439, 25.684, 23.271], [-10.251, 21.622, 23.271], [-4.565, 17.56, 24.781], [-5.377, 13.498, 24.781], [-7.814, 20.81, 24.781], [-8.627, 16.748, 24.781], [-11.064, 24.059, 24.781], [-11.876, 19.997, 24.781]]}, "structure_relaxed_by_DFT": {"cell_angstrom": [[4.874, 4.874, 0.0], [-9.748, 9.748, 0.0], [0.0, 0.0, 30.281]], "elements": ["Mo", "Mo", "Mo", "Mo", "Mo", "Mo", "Mo", "Mo", "Si", "Si", "Si", "Si", "Mo", "Mo", "Mo", "Mo", "Mo", "Mo", "Mo", "Mo", "Mo", "Mo", "Mo", "Mo", "Si", "Si", "Si", "Si", "Mo", "Mo", "Mo", "Mo", "Mo", "Mo", "Mo", "Mo", "Mo", "Mo", "Mo", "Mo", "Si", "Si", "Si", "Si", "Mo", "Mo", "Mo", "Mo", "Mo", "Mo", "Mo", "Mo", "Mo", "Mo", "Mo", "Mo", "Si", "Si", "Si", "Si", "Mo", "Mo", "Mo", "Mo", "Sb", "Sb", "Sb", "Sb", "Sb", "Sb", "Sb", "Sb", "Sb", "Sb", "Sb", "Sb", "Sb", "Sb", "Sb", "Sb", "Sb", "Sb", "Sb", "Sb", "Sb", "Sb", "Sb", "Sb", "Sb", "Sb", "Sb", "Sb", "Sb", "Sb", "Sb", "Sb", "Sb", "Sb", "Sb", "Sb"], "positions_angstrom": [[-3.638, 4.873, 5.65], [-3.638, 9.747, 5.65], [-8.512, 9.747, 5.65], [1.236, 4.873, 5.65], [-1.237, 4.875, 5.65], [-1.237, 9.749, 5.65], [-6.111, 9.749, 5.65], [3.637, 4.875, 5.65], [-2.438, 7.311, 5.5], [-2.438, 12.185, 5.5], [2.436, 2.437, 5.5], [2.436, 7.311, 5.5], [-4.874, 7.311, 6.526], [-4.874, 12.185, 6.526], [-0.0, 2.437, 6.526], [-0.0, 7.311, 6.526], [-2.437, 8.522, 7.917], [-7.311, 8.522, 7.917], [2.437, 3.648, 7.917], [-2.437, 3.648, 7.917], [-2.438, 6.1, 7.917], [-2.438, 10.974, 7.917], [-7.312, 10.974, 7.917], [2.437, 6.1, 7.917], [-0.0, 9.748, 7.918], [-4.874, 9.748, 7.918], [4.874, 4.874, 7.918], [-0.0, 4.874, 7.918], [-4.874, 7.311, 9.074], [-4.874, 12.185, 9.074], [0.0, 2.437, 9.074], [0.0, 7.311, 9.074], [-3.654, 4.873, 10.353], [-3.658, 9.757, 10.356], [-8.526, 9.749, 10.351], [1.222, 4.874, 10.33], [-1.204, 4.874, 10.352], [-1.211, 9.755, 10.321], [-6.077, 9.758, 10.348], [3.683, 4.875, 10.336], [-2.429, 7.315, 10.314], [-7.296, 7.327, 10.326], [2.434, 2.443, 10.325], [-2.443, 2.44, 10.327], [-4.862, 7.33, 11.564], [-4.858, 12.2, 11.54], [0.002, 2.44, 11.575], [-0.013, 7.308, 11.606], [-2.467, 8.529, 12.726], [-7.303, 8.526, 12.752], [2.474, 3.668, 12.71], [-2.435, 3.687, 12.75], [-2.428, 6.084, 12.728], [-2.448, 10.955, 12.711], [-7.299, 10.968, 12.691], [2.468, 6.077, 12.666], [-4.975, 4.869, 12.7], [-4.91, 9.771, 12.827], [0.032, 0.02, 12.841], [0.04, 4.874, 12.742], [-4.879, 7.252, 14.009], [-4.848, 12.141, 13.966], [0.075, 2.493, 14.063], [0.108, 7.322, 14.105], [-7.159, 16.616, 15.31], [-2.292, 17.342, 15.352], [-8.59, 19.583, 15.107], [-4.973, 19.545, 15.597], [-12.374, 23.11, 15.456], [-7.846, 23.643, 15.351], [-2.619, 19.464, 17.34], [-4.267, 15.584, 16.495], [-5.691, 22.613, 16.825], [-6.98, 18.766, 17.434], [-9.18, 25.856, 16.594], [-10.055, 21.967, 16.815], [-4.586, 17.558, 19.374], [-5.398, 13.496, 19.374], [-7.836, 20.808, 19.374], [-8.648, 16.746, 19.374], [-11.085, 24.057, 19.374], [-11.897, 19.995, 19.374], [-6.211, 15.934, 20.884], [-2.149, 16.746, 20.884], [-9.46, 19.183, 20.884], [-5.398, 19.995, 20.884], [-12.71, 22.432, 20.884], [-8.648, 23.245, 20.884], [-2.962, 19.183, 23.155], [-3.774, 15.121, 23.155], [-6.211, 22.432, 23.155], [-7.023, 18.371, 23.155], [-9.46, 25.682, 23.155], [-10.273, 21.62, 23.155], [-4.586, 17.558, 24.665], [-5.398, 13.496, 24.665], [-7.836, 20.808, 24.665], [-8.648, 16.746, 24.665], [-11.085, 24.057, 24.665], [-11.897, 19.995, 24.665]]}, "work_of_adhesion_is_capped": "The calculated work to part is larger than the metal's own work of cohesion, so the work of adhesion is the latter. The work to part is the interface's, and a margin of under about 0.1 J/m² doesn't settle which would break first.", "notes_on_the_results": {"warnings": ["The first layer's atoms have moved sideways against one another by 0.7 Å in rms, so that layer has turned or rearranged under the rest of the film, and the results are for that structure. In PET-MAD this placing takes 1.81 J/m² to part, against a median of 1.81 for all 16.", "The ceramic's highest atom, from which the height is taken, is one Mo that stands 0.27 Å higher than the top of the bare face. It needn't have risen alone."]}, "run_times": ["search of a film's placings with PET-MAD (100 atoms): 162 s on 16 vCPUs (Intel Xeon).", "r²SCAN+rVV10 relaxation of a slab, 5 runs (36 to 100 atoms): 40 to 314 s each on 16 vCPUs (AMD EPYC, Intel Xeon)."]}